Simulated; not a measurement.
{"fragment": "cyclo[CCHCH(O)CHCH]", "formula": "C5H4O", "face": "Mo(321)", "about": "Part of a network of reactions for the thermal atomic layer deposition of Mo on itself. The slab was cut from the crystal at rev-vdW-DF2's lattice (a = 3.149 Å), and is 8.2 Å thick, with its lowest 45% of atoms held. It has narrow (110) terraces, between close-packed steps. In rev-vdW-DF2's tests of this slab with Cl, CO and an adatom, a finer k-mesh than the energies' moved an energy of adsorption by up to 0.02 eV (0.9%), a wider cell (where the site was the same) by 0.010 eV (0.5%), and more held layers by 0.007 eV (0.4%), where the percentages are of those energies' mean size.", "method": "Plane-wave PAW DFT. rev-vdW-DF2 made the structures and vibrations, from starts that learned potentials proposed, and r²SCAN+rVV10, optB88-vdW and RPBE are single points on those structures. optB88-vdW is close kin to rev-vdW-DF2, so their agreement shows little, and RPBE has no dispersion, so it binds large fragments too weakly. A star marks what is adsorbed. Each fragment is alone in its cell on a clean face, where a film that grows is crowded and rough. Energies are electronic, with no zero-point energy unless they say so. The slab is Mo66, with its lowest 30 atoms held, in a cell of 1.11 nm² by 25 Å, with a dipole correction. Its k-mesh is 2×2 shifted for structures and 3×3 for energies, which are extrapolated from a Gaussian smearing of 0.2 eV. Each energy had a search for lower electronic states. rev-vdW-DF2's also tested for a magnet, and the other methods have spin only where it found one. Free molecules and solids were relaxed in rev-vdW-DF2 too, in cells and meshes of their own, and each method has one cutoff for them and the slab. Atoms count as bonded within 1.22 times the sum of their covalent radii plus 0.1 Å, and hollows of different stacking aren't told apart. Wavenumbers are with the slab held still, so by the reduced mass the stretch of a bond to one of its atoms is too low, by up to about half where that atom is much the lighter.", "search": "The learned potential PET-MAD relaxed 112 starts, which were made by docking it at random sites. It then tried 96 changes to the lowest. Another learned potential relaxed 144 more starts. DFT relaxed 5 of the proposed structures.", "known_errors": ["Against 9 binding energies of H, O and small molecules on Ru, Rh and Ir, derived from measurements, the mean absolute error was 0.33 eV (29% of the mean size) in rev-vdW-DF2, 0.49 (43%) in r²SCAN+rVV10, 0.33 (29%) in optB88-vdW and 0.29 (25%) in RPBE. In rev-vdW-DF2, all of them were too strong. RPBE's error is mostly that of NH₃ and two alkanes, which it binds too weakly or not at all. In rev-vdW-DF2, 7 differences between them of over 0.2 eV (0.61 on average) were 25% off, and 100% had the right sign. So rev-vdW-DF2 missed our pass mark (0.2 eV and 25%, with differences under 50% off and 85% right in sign). Trends between faces are barely tested. No measured case had a halogen, a precursor or a large ligand, or was on Mo or a compound.", "A random 75 early fragments were searched again, about three times as hard and from another seed. In rev-vdW-DF2 that found a state over 0.1 eV lower (3% of a mean formation energy) in 6 of them, by at most 0.8 eV. The larger ones among them had had about 50 to 65 starts on PET-MAD, where later ones have 112."], "first_starts_that_became_something_else_on_PET-MAD": {"cyclo[C(O)CHCCHCH]* + H*": 25, "cyclo[CCHCHCHCH]* + O*": 4, "[O][CH]1[CH]2[C][CH][CH]12*": 1, "cyclo[CCCH(O)CHCH]* + H*": 1, "others": 1}, "formation_energy_eV": {"reaction": "H2O(g) + 5 CH4(g) → cyclo[CCHCH(O)CHCH]* + 9 H2(g)", "rev-vdW-DF2": 3.76, "r²SCAN+rVV10": 4.32, "optB88-vdW": 3.88, "RPBE": 6.19, "range": "2.43 eV, 54% of their mean size (0.56 eV without RPBE)", "signs": "agree"}, "in_rev-vdW-DF2": {"bonded": "O to 3 Mo; C to 1 Mo (×2); C to 3 Mo (×2); H to 1 Mo", "bonds_to_the_slab_Å": {"O1–Mo(s)": [2.15, 2.37, 2.39], "C4–Mo(s)": [2.13], "C6–Mo(s)": [2.21, 2.25, 2.35], "C7–Mo(s)": [2.36, 2.37, 2.49], "H8–Mo(s)": [2.12], "C9–Mo(s)": [2.17]}, "own_bonds_Å": {"O1–C2": 1.5, "C2–C4": 1.52, "C4–C6": 1.52, "C6–C7": 1.53, "C7–H8": 1.14, "C2–C9": 1.52, "C7–C9": 1.51}, "bader_charge_e": -2.1, "bader_charges_e": {"O1": -1.06, "C2": 0.39, "C4": -0.28, "C6": -0.59, "C7": -0.37, "C9": -0.24}, "work_function_eV": {"clean": 4.45, "with_it": 4.17}, "d_band_centre_of_the_bonded_atoms_when_clean_eV": -0.19, "largest_move_of_a_slab_atom_Å": 0.19, "wavenumbers_cm-1": "168 189 289 320 364 374 406 471 521 556 648 687 733 746 806 820 864 898 975 1000 1039 1098 1164 1226 1241 1259 2505 2957 2976 2998", "poses_and_their_eV_above_it_on_the_structures_mesh": [["O to 3 Mo; C to 1 Mo (×2); C to 3 Mo (×2); H to 1 Mo", 0.0], ["O to 2 Mo; C to 1 Mo (×2); C to 2 Mo (×2); H to 1 Mo; C to 3 Mo", 0.03], ["O to 3 Mo; C to 1 Mo; C to 3 Mo; C to 2 Mo (×2)", 0.14], ["O to 2 Mo; C to 1 Mo (×2); C to 3 Mo; C to 2 Mo", 0.14], ["O to 2 Mo; C to 1 Mo; C to 2 Mo (×3); C to 3 Mo", 0.2]], "structure_Å": "O1 0.00 0.00 0.61; C2 0.89 -0.68 1.60; H3 0.61 -0.21 2.56; C4 0.68 -2.19 1.62; H5 0.38 -2.64 2.57; C6 1.82 -2.88 0.88; C7 2.88 -1.80 0.71; H8 3.89 -2.14 1.12; C9 2.37 -0.50 1.29; H10 2.97 -0.08 2.11; Mo(s) 0.02 -0.54 -1.48; Mo(s) 0.86 1.86 -0.61; Mo(s) -2.00 -1.15 0.05; Mo(s) -0.21 -3.22 -0.02; Mo(s) 2.01 -2.38 -1.41; Mo(s) 1.98 -4.93 0.06; Mo(s) 2.99 0.09 -0.71; Mo(s) 4.93 -1.86 -0.70"}, "run_times": ["a search for a fragment's poses with the learned potential PET-MAD (76 atoms): 486 s on 16 vCPUs (AMD EPYC).", "relaxations with a learned potential, and not DFT (76 atoms): 13 s on one shared H100.", "rev-vdW-DF2 relaxation of a slab, 6 runs (66 to 76 atoms): 29 to 375 s each on 16 vCPUs (AMD EPYC, Intel Xeon).", "rev-vdW-DF2 single point on a slab, with a search for lower electronic states, 4 runs (66 to 76 atoms): 16 to 754 s each on 16 vCPUs (AMD EPYC, Intel Xeon).", "r²SCAN+rVV10 single point on a slab, with a search for lower electronic states, 2 runs (66 to 76 atoms): 117 to 188 s each on 16 vCPUs (AMD EPYC).", "optB88-vdW single point on a slab, with a search for lower electronic states, 2 runs (66 to 76 atoms): 36 to 64 s each on 16 vCPUs (AMD EPYC).", "RPBE single point on a slab, with a search for lower electronic states, 2 runs (66 to 76 atoms): 34 to 76 s each on 16 vCPUs (AMD EPYC).", "rev-vdW-DF2 force constants of an adsorbate by finite differences in the DFT code, 2 runs (76 atoms): 529 to 1,298 s each on 16 vCPUs (AMD EPYC, Intel Xeon)."]}